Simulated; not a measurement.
{"formula": "Pt4SeS3", "space_group": "P-4m2", "property": "Seebeck coefficient against doping and temperature", "of": {"carriers": "holes"}, "method": {"name": "Boltzmann equation at a constant relaxation time, on HSE06's bands with spin–orbit coupling, as our own script fitted them to its levels and r²SCAN's", "program": "The DFT code and BoltzTraP2 26.3.1", "known_error": "In our tests on 16 doped crystals with gaps under 1 eV in r²SCAN, it missed 66 measured coefficients by 20 μV/K in the median, and nine in ten by under 70. Our checks add no k-points between the lines that a note describes, so a value can occasionally be off by several times what they show, above all where many bands cross near an edge, as in a supercell."}, "notes": ["Each mass is that of one parabolic band with as many holes and the same conductivity or Seebeck coefficient.", "The values without an axis are for grains of all orientations side by side.", "While one sign of carrier conducts, the coefficient depends on how the relaxation time changes with energy, and not on its length. The second set of values has scattering in proportion to the density of states, which in doped crystals missed measurements by more, nearly always falling short, and sometimes had the wrong sign.", "Doping only moves the Fermi level in the static crystal's bands, which is crude at 10²¹ per cm³. Phonon drag and polarons are left out, and whether the crystal can be so doped or so heated isn't calculated."], "structure": {"cell": {"a": 3.536, "c": 12.395}, "sites": [["Pt", "2g", 0, 0.5, 0.1331], ["Pt", "2g", 0, 0.5, 0.6221], ["Se", "1a", 0, 0, 0], ["S", "1d", 0, 0, 0.5], ["S", "2e", 0, 0, 0.2556]], "relaxed_in": "r²SCAN", "starting_structure": "a calculated one from the Materials Project"}, "values": {"net_doping_per_cm3": [1e+18, 1e+19, 1e+20, 1e+21], "seebeck_coefficient_microvolt_per_K": {"300 K": [474, 282, 144, 93], "600 K": [661, 465, 288, 153], "900 K": [756, 560, 367, 196]}, "seebeck_coefficient_with_scattering_by_density_of_states_microvolt_per_K": {"300 K": [400, 206, 42, 39], "600 K": [516, 320, 139, 61], "900 K": [605, 410, 221, 94]}, "seebeck_coefficient_by_axis_microvolt_per_K": {"a": {"300 K": [471, 279, 136, 82], "600 K": [644, 448, 271, 142], "900 K": [741, 544, 353, 187]}, "c": {"300 K": [528, 344, 270, 138], "600 K": [789, 591, 398, 195], "900 K": [822, 628, 429, 224]}}, "conductivity_over_relaxation_time_1e18_per_ohm_m_s": {"300 K": [0.043, 0.41, 3.3, 28], "600 K": [0.032, 0.31, 3.0, 27], "900 K": [0.028, 0.28, 2.7, 25]}, "conductivity_over_relaxation_time_by_axis_1e18_per_ohm_m_s": {"a": {"300 K": [0.061, 0.59, 4.7, 34], "600 K": [0.042, 0.42, 3.9, 31], "900 K": [0.034, 0.34, 3.3, 29]}, "c": {"300 K": [0.0056, 0.055, 0.57, 16], "600 K": [0.011, 0.11, 1.2, 18], "900 K": [0.015, 0.15, 1.6, 18]}}, "undoped_seebeck_coefficient_microvolt_per_K": {"600 K": -258, "900 K": -212}, "undoped_seebeck_coefficient_with_scattering_by_density_of_states_microvolt_per_K": {"600 K": -97, "900 K": -288}, "undoped_seebeck_coefficient_by_axis_microvolt_per_K": {"a": {"600 K": 49, "900 K": -44}, "c": {"600 K": -970, "900 K": -556}}, "undoped_conductivity_over_relaxation_time_1e18_per_ohm_m_s": {"600 K": 7.3e-06, "900 K": 0.0017}, "undoped_conductivity_over_relaxation_time_by_axis_1e18_per_ohm_m_s": {"a": {"600 K": 7.6e-06, "900 K": 0.0017}, "c": {"600 K": 6.6e-06, "900 K": 0.0016}}, "undoped_carriers_of_each_sign_per_cm3": {"600 K": 93000000000000.0, "900 K": 2.3e+16}, "fermi_level_below_the_valence_band_top_eV": {"300 K": [-0.08, -0.01, 0.07, 0.2], "600 K": [-0.24, -0.12, 0.01, 0.18], "900 K": [-0.43, -0.25, -0.07, 0.14]}, "conductivity_mass_in_electron_masses": {"300 K": [0.66, 0.68, 0.85, 1.0], "600 K": [0.89, 0.9, 0.94, 1.1], "900 K": [1.0, 1.0, 1.0, 1.1]}, "seebeck_mass_in_electron_masses": {"300 K": [0.86, 0.88, 1.2, 3.3], "600 K": [1.8, 1.9, 2.1, 3.1], "900 K": [2.6, 2.6, 2.7, 3.1]}, "highest_power_factor_over_relaxation_time_1e10_W_per_m_K2_s": {"300 K": 24, "600 K": 63, "900 K": 97}, "doping_at_that_power_factor_per_cm3": {"300 K": 1e+21, "600 K": 1e+21, "900 K": 1e+21}, "seebeck_coefficient_at_that_power_factor_microvolt_per_K": {"300 K": 93, "600 K": 153, "900 K": 196}, "with_a_coefficient_of_at_least_100_microvolt_per_K": {"highest_power_factor_over_relaxation_time_1e10_W_per_m_K2_s": {"300 K": 23}, "doping_at_that_power_factor_per_cm3": {"300 K": 8e+20}, "seebeck_coefficient_at_that_power_factor_microvolt_per_K": {"300 K": 101}}, "gap_of_these_bands_eV": 1.44}, "ground_state": {"method": "r²SCAN", "program": "dft", "energy_above_hull_meV_per_atom": 14, "magnetic_order": "none"}, "notes_on_the_results": {"notes": ["The bands are r²SCAN's, corrected by a fit to HSE06's own levels at 52 k-points. Near the edges the fit misses a point that is left out of it by about 7 meV, on average.", "The bands have a gap of 1.44 eV, against a gap of 0.53 eV in r²SCAN with spin–orbit coupling.", "The sums count the calculated bands' states within 1.2 eV of the band edges, with BoltzTraP2's limit on the Fermi function's argument (fd._FD_XMAX) set to 60. For the second set, our script finds the mean squared velocity at each energy in bins of 0.005 meV, on up to eight randomly shifted k-meshes.", "BoltzTraP2 interpolated the bands from 1,206 k-points that symmetry leaves distinct, and misses further points near the edges by about 1 meV. The crystal's lattice planes lie up to 12.4 Å apart, so each k-point near a band edge was put on a line of 16 across the zone, at right angles to those planes. As a check, the sums were repeated with lines of half as many, and with a Fourier series that is smoother from one line to the next, each time with other random shifts. That changes the given tables of Seebeck coefficients and conductivities by 2% or less, with a coefficient's size taken as at least 86 μV/K and at most 500.", "The undoped values hang on the gap, and the coefficient above all on the assumption that electrons and holes have the same relaxation time. At 600 and 900 K they hold only for a perfect crystal, since a real one's defects can outnumber so few carriers. At 300 K so few carriers cross the gap that they aren't given.", "The highest power factor is sought among the dopings of 10¹⁷ to 10²¹ per cm³ that give the coefficient the carriers' own sign, and leave the Fermi level within 0.5 eV of the gap. At 300, 600 and 900 K it is still rising at one of those limits. At 300 K its coefficient is under 100 μV/K in size, so the carriers' own conduction of heat would leave a poor thermoelectric.", "The remaining notes are on the crystal's structure and ground state.", "At its size, the gap in r²SCAN is typically 20 to 40% too narrow, by our tests, and can be under half the real one."]}, "run_times": {"this_property": ["r²SCAN+SOC single point with band energies, 4 runs (8 atoms, 128 k-points): from 9 s (bands at 40 k-points) to 81 s (bands at 113 k-points) on 16 vCPUs, summing to 2.5 min.", "r²SCAN+SOC single point with band energies (8 atoms, 128 k-points, bands at 10 k-points): 40 s on 4 vCPUs (Intel Xeon).", "Gaussian-process model of a hybrid's correction to the bands, 4 runs: 2 to 3 s each on 4 vCPUs (AMD EPYC), summing to 9 s.", "HSE06+SOC single point with band energies, 3 runs (8 atoms, 36 k-points, light settings): from 40 s (bands at 12 k-points) to 50 s (bands at 18 k-points) on 16 vCPUs (AMD EPYC), summing to 2.2 min.", "r²SCAN+SOC single point with band energies, 7 runs (8 atoms, 128 k-points, bands at 133 k-points): 67 to 82 s each on 16 vCPUs (Intel Xeon), summing to 8.6 min.", "BoltzTraP2, band interpolation and Boltzmann transport, 3 runs (8 atoms, 16 bands): from 26 s (636 irreducible k-points) to 52 s (1,206 irreducible k-points) on 4 vCPUs (AMD EPYC), summing to 2.0 min.", "Together these used 3.7 vCPU-hours."]}}